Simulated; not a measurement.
{"molecule": "SnH(OMe)2", "what": "The cross section and rate for the ionisation of hydridodimethoxotin by electrons, with its polarisability, in the gas", "formula": "C2H7O2Sn", "ligands": {"OMe": "methoxo"}, "about": "Each species is calculated as one molecule in vacuum, in its lowest form found. Molecules are chosen to fill series, and some have never been made.", "series": ["The ions of MH(OMe)2, in the gas", "The ions of Sn(OMe)2X, in the gas", "The ions of SnHX2, in the gas", "The ions of SnHₙ(OMe)2, in the gas", "The ions of SnH₃₋ₙ(OMe)ₙ, in the gas", "The ions of SnH(OMe)ₙ, in the gas"], "method": {"structure": "The lowest form found of the neutral, a doublet, from starts that the learned potential OrbMol-v2 proposed. It was relaxed in ωB97X-D3(BJ), in PySCF.", "cross_section": "The binary-encounter-Bethe (BEB) model of Kim and Rudd (Phys. Rev. A 50, 3954), a formula with no fitted constant, on the binding and kinetic energies of Hartree–Fock orbitals from PySCF 2.15.1. Those are in def2-TZVP. The level with the largest share (94%) of the orbital that ωB97X-D3(BJ)'s ion lacks is moved to ωB97M-V's vertical ionisation energy, as is any that lies above that, and the others keep Hartree–Fock's energies, which are often too deep. The rates depend strongly on those levels, so they're rougher than the peak. It's the total over all the ions that a collision gives, but leaves out excitation followed by autoionisation. Orbitals of like energies are listed together. Atoms beyond Ne have that basis uncontracted, and SBKJC core potentials, after Huo and Kim (Chem. Phys. Lett. 319, 576). Ionisation from those cores is left out.", "on_G₀W₀'s_levels": "The same sum, on ωB97X-D3(BJ)'s orbitals in that basis, with their binding energies from PySCF's G₀W₀ (density-fitted, by analytic continuation), and with no level moved. Each estimates a band of the photoelectron spectrum, without spin–orbit coupling, though beyond about 20 eV a real band often breaks up into satellites. Levels that DFT puts deeper than 40 eV only keep DFT's energies, and are marked so. A level's make-up is Löwdin's, in the free atoms' orbitals. Each spin has levels of its own, which only roughly stand for the ion's multiplets.", "dipole_and_polarisability": "ωB97M-V without its VV10 term, in PySCF, with all electrons in x2c-TZVPPall and diffuse functions. The polarisability is the electronic part alone, from the dipole in small static fields."}, "checks_against_measurements": ["On 13 measured peak cross sections of main-group molecules (etchants, CO2 and halides of Si, Ga, Ge and Sn), BEB on Hartree–Fock's levels is off by a mean of 1.54 Å² (20.6%), and it misses the limits that were set beforehand (20% in values, 50% in their differences, and 85% of those with the right sign). Its mean signed error is -9.8%, and its largest is 3.71 Å². Its differences between related molecules are 38% off, and 10 of the 11 that are clearly not zero have the right sign. On those 13, BEB on G₀W₀'s levels is off by 22.7%, and misses the limits too. On 7 more (alcohols, oxides of nitrogen and C2H2), which are too few to judge, the two are off by 12.5% and 20.6%, or 16.1% and 19.5% with a rough value for SiMe4.", "The rates, and the cross sections away from the peak, aren't checked.", "On 240 measured photoelectron bands up to 20 eV, of 50 small closed-shell molecules with no metal (matched in order), G₀W₀ is off by a mean of 0.24 eV (1.6%) and at most 1.0 eV, which passes the limit of 3% that was set beforehand. On 58 measured first bands of closed shells, many with heavy atoms, G₀W₀ is off by a mean of 0.15 eV (1.3%) and at most 0.5 eV, which passes the limit of 3% that was set beforehand. Radicals' aren't checked.", "On 16 measured polarisabilities (of hydrides, halides, three metallocenes and OsO4), ωB97M-V is off by a mean of 0.31 Å³ (3.6%), which passes the limit of 6% that was set beforehand, as do its trends. It had no case like this one, so this counts as unchecked."], "vertical_ionisation_energy_eV": {"ωB97M-V": 8.37, "PBE0-D3(BJ)": 8.24, "r²SCAN-D4": 8.15, "B2GP-PLYP-D3(BJ)": 8.21, "CCSD(T)": 8.22}, "Hartree–Fock_orbitals_[binding_eV,kinetic_eV,electrons]": [[9.4, 24.8, 1, "moved to the ionisation energy"], [11.5, 51.5, 2], [11.6, 54.2, 1], [11.7, 47.3, 1], [12.2, 49.4, 2], [12.4, 39.5, 1], [12.9, 35.6, 1], [13.6, 34.5, 1], [14.5, 35.1, 1], [15.9, 46.6, 2], [16.3, 34.8, 4], [16.7, 33.8, 3], [17.0, 35.4, 1], [18.3, 32.8, 1], [18.9, 30.6, 1], [24.6, 41.3, 4], [35.4, 69.1, 3], [35.9, 68.5, 1], [306.6, 436.0, 4], [558.7, 794.5, 4]], "BEB_cross_section_Å²": {"10 eV": 0.197, "12 eV": 0.484, "15 eV": 1.59, "20 eV": 4.07, "30 eV": 8.07, "50 eV": 11.5, "70 eV": 12.4, "100 eV": 12.2, "200 eV": 9.85, "500 eV": 5.86, "1000 eV": 3.57}, "its_peak": {"eV": 78, "Å²": 12.4}, "BEB_rate_coefficient_for_Maxwellian_electrons_m³_per_s": {"kT = 2 eV": {"value": 3.2e-16, "with_the_methods'_highest_and_lowest_ionisation_energies": [3.2e-16, 3.5e-16]}, "kT = 3 eV": {"value": 2.4e-15, "with_the_methods'_highest_and_lowest_ionisation_energies": [2.4e-15, 2.5e-15]}, "kT = 5 eV": {"value": 1.5e-14, "with_the_methods'_highest_and_lowest_ionisation_energies": [1.5e-14, 1.6e-14]}, "kT = 10 eV": {"value": 8.1e-14, "with_the_methods'_highest_and_lowest_ionisation_energies": [8.1e-14, 8.2e-14]}}, "on_G₀W₀'s_levels": {"G₀W₀_levels_[binding_eV,kinetic_eV,electrons,make-up]": [[8.6, 30.4, 1, "35% Sn 5p, 30% O 2p"], [10.2, 56.4, 3, "76% O 2p"], [10.7, 50.9, 2, "67% O 2p"], [11.0, 51.2, 1, "65% O 2p"], [11.4, 40.7, 1, "47% O 2p, 26% H 1s"], [11.9, 36.7, 1, "36% O 2p, 30% H 1s"], [12.9, 35.7, 1, "31% H 1s, 29% O 2p"], [13.4, 38.0, 1, "33% O 2p, 28% H 1s"], [14.8, 43.1, 2, "40% O 2p, 36% C 2p"], [15.1, 35.4, 2, "47% C 2p, 24% H 1s"], [15.4, 32.2, 3, "44% C 2p, 24% H 1s"], [15.5, 34.1, 2, "42% C 2p, 28% O 2p"], [15.7, 35.7, 1, "41% C 2p, 32% O 2p"], [17.1, 30.6, 2, "34% O 2p, 27% Sn 5s"], [22.0, 42.8, 4, "36% C 2s, 32% H 1s"], [30.0, 69.3, 3, "65% O 2s"], [30.4, 68.1, 1, "65% O 2s"], [280.6, 435.6, 4, "99% C 1s", "DFT's"], [522.5, 793.9, 4, "100% O 1s", "DFT's"]], "BEB_cross_section_Å²": {"10 eV": 0.138, "12 eV": 0.745, "15 eV": 2.13, "20 eV": 5.23, "30 eV": 9.65, "50 eV": 13.3, "70 eV": 14.1, "100 eV": 13.8, "200 eV": 11.1, "500 eV": 6.53, "1000 eV": 3.96}, "its_peak": {"eV": 75, "Å²": 14.2}, "BEB_rate_coefficient_for_Maxwellian_electrons_m³_per_s": {"kT = 2 eV": 4e-16, "kT = 3 eV": 3.1e-15, "kT = 5 eV": 1.9e-14, "kT = 10 eV": 9.8e-14}, "agreement": "Its first level, at 8.61 eV, is 3% above ωB97M-V's vertical ionisation energy. Its peak is 14% above that on Hartree–Fock's levels, and its rate at kT = 3 eV is 29% above theirs."}, "in_ωB97M-V": {"dipole_moment_D": 1.8, "mean_polarisability_Å³": 11.6}, "atoms_in_ωB97X-D3(BJ)_Å": "Sn 0.000 0.000 0.000; H -1.702 -0.122 -0.254; C 1.421 0.449 2.601; O 0.189 0.440 1.912; H 1.861 -0.554 2.666; H 1.239 0.804 3.619; H 2.157 1.117 2.135; C 1.540 2.481 -0.524; O 0.506 1.632 -0.979; H 1.590 3.347 -1.190; H 2.520 1.984 -0.543; H 1.354 2.840 0.496", "run_times": ["ωB97X-D3(BJ) relaxations of a neutral species, with its vibrations, and its single points in four functionals and with spin–orbit coupling, and its ions at that structure, its Hartree–Fock orbitals and its dipole in small fields, in PySCF (12 atoms): 1,256 s on 8 vCPUs (AMD EPYC).", "ωB97X-D3(BJ) single points of a neutral and its cation, with the neutral's Hartree–Fock orbitals and G0W0 levels, in PySCF (12 atoms): 116 s on 4 vCPUs (Intel Xeon)."]}